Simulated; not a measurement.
{"formula": "PbSn3Te4", "space_group": "Pm-3m", "property": "a calculation that gave no result", "of": {"calculation": "harmonic phonons", "settings": {"functional": "r2SCAN", "listed": true}}, "method": {"name": "harmonic phonons, for the crystal as relaxed in r²SCAN+rVV10", "program": "dft"}, "notes": ["The remaining notes are on the crystal's structure and ground state.", "Without spin–orbit coupling, the gap in r²SCAN+rVV10 of a compound of Pb, Bi or Po can be far wider than the real one, as it is in PbTe and Bi₂Te₃."], "caution": "Some of these results are doubtful; see the notes after them.", "structure": {"cell": {"a": 6.375}, "sites": [["Pb", "1a", 0, 0, 0], ["Sn", "3c", 0, 0.5, 0.5], ["Te", "1b", 0.5, 0.5, 0.5], ["Te", "3d", 0.5, 0, 0]], "relaxed_in": "r²SCAN+rVV10", "starting_structure": "an ordered model of a disordered alloy, made by putting other elements into a structure from the Materials Project or the Crystallography Open Database and relaxing it with the learned potential PET-OMat"}, "ground_state": {"method": "r²SCAN+rVV10", "program": "dft", "energy_above_hull_meV_per_atom": 5, "magnetic_order": "none"}, "notes_on_the_results": {"notes": ["The spectrum isn't settled, since in the runs for the forces the crystal didn't keep the energy or the gap with which it relaxed."]}, "run_times": {"this_calculation": ["r²SCAN+rVV10 single point (8 atoms, 256 k-points): 7 s on 4 vCPUs (AMD EPYC)."]}}